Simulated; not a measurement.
{"defect": "interstitial O", "place": "6.1 Å into the amorphous La₂O₃ from interface 2, amorphous La₂O₃ over amorphous SiO₂", "stack": "amorphous La₂O₃ on amorphous SiO₂", "series": ["interstitial O in a stack of amorphous La₂O₃ on amorphous SiO₂, by its depth at interface 2, amorphous La₂O₃ over amorphous SiO₂"], "model": "The clean cell has 195 atoms and is 11.0 × 11.0 Å in the plane. It repeats 13 Å of amorphous La₂O₃ and 13 Å of amorphous SiO₂, with no vacuum. The periodic stack has 13 Å of amorphous La₂O₃ and 13 Å of amorphous SiO₂, with two abrupt interfaces and no hydrogen. Both glasses were melted and quenched together, with walls to keep their cations from mixing, on the learned potential NEP89, and then annealed on the learned potential PET-MAD, while a restraint kept the layers from polarising along the normal. This one was chosen from 8 that r²SCAN relaxed, by their energies, gaps, built-in fields and odd coordinations. r²SCAN aged it by keeping whichever of 280 local disturbances lowered it, and relaxed its atoms and its period at a fixed area. It is one model of many possible local structures.", "method": "Plane-wave PAW DFT in our DFT code, with waves that fade out about a cutoff of 510 eV and end at 561, the one k-point (¼, ¼, ¼) and 0.01 eV of Gaussian smearing. The meta-GGA r²SCAN and the screened hybrid HSE06 each relaxed all the atoms, at a fixed lattice. The learned potential PET-MAD, which knows no charge, relaxed 74 starts near this site and proposed 32 forms. Rough neutral single points, and then the relaxed states' orbitals, suggested which charges could be stable with the Fermi level between about -0.3 and 5.0 eV on HSE06's scale below. No charge past ±4 was tried, nor past ±2 in a cell that differs from the clean one only by an O atom or an added H. r²SCAN relaxed the likeliest forms, and some that were built by rule, with the charge +2, +1, 0, −1 or −2. In each charge that it held, it also relaxed any new form among the lowest two that another learned potential found from those forms and 32 or more distortions. That search had two rounds, whose starts and forms are counted together, repeats included. The second had more and other distortions, and handed up to twice as many forms to r²SCAN. HSE06 relaxed the lowest of them and further starts, with the charge +2, +1, 0, −1 or −2. Each charge's lowest state was then solved again, in every functional, with a free spin and a search for lower electronic states. A charge counts only if it stays at the defect. Its periodic images are removed by this study's own solution of Komsa and Pasquarello's model, with a Gaussian charge and a fitted dipole between layers of calculated permittivity, lined up at the far atoms. As a check, HSE06 relaxed each state again in a cell of twice the area, without that search. A layer's band edges are calculated apart, in the same functional on a k-mesh, and lined up by the potential at its inner atoms. They are the bulk material's, and lack a thin layer's confinement, though a monolayer's are those of the lone sheet. A crystal's have r²SCAN's shift from spin–orbit coupling, which nothing else has, and a glass's lie in the tails of its bands. No energy has vibrations or temperature.", "known_errors": "Against 10 measured levels of dangling bonds at Si and SiC under SiO₂, HSE06 was 0.58 eV off on average (28% of the gap). That failed our check, as it did no better between like cases than predicting no change. On Si its +1/0 levels were on average 0.31 eV too low (28%), and its 0/−1 levels 0.13 eV too high (12%). On SiC those of a C adatom over a second-layer C, which may not be the measured centre, were 2.01 eV too high (62%). Against 46 measured levels of main-group defects in bulk crystals, placed in the middle of such stacks' channels, HSE06 gave a value for 43, and was 0.13 eV off on average (7% of the gap). That missed our marks, but beat predicting no change between like cases. Against 24 measured levels of transition metals placed likewise, HSE06 was 0.18 eV off on average (13% of the gap). That passed our check. Against 9 measured levels in insulators, which are less surely assigned, HSE06 gave a value for 7, and was 0.54 eV off on average (8% of the insulator's calculated gap), mostly too low. That missed our marks, but beat predicting no change between like cases. Against 36 measured valence offsets at insulators, HSE06 was 0.73 eV off on average (36% of their size), mostly too low. That missed our marks, but beat predicting no change between like cases. HSE06's isotropic hyperfine couplings were a median of 22% from 9 measured ones. That missed our marks, but beat predicting no change between like cases. A 4×4 k-mesh moved r²SCAN's formation energies of seven defects by up to 0.03 eV (about 1%) in a stack on Si that is 12 Å wide, and a Si vacancy's by 0.18 eV (about 5%) in one of 11 Å. The search for forms had one round unless the method says two, and it can miss a lower one, above all in a glass. After one round, a harder search put some charge over 0.1 eV lower in r²SCAN in 18 of 70 random defects, by 0.55 eV on average (19% of those formation energies) and up to 1.3. After two, a third round did so in 8 of 50 others, by 0.47 eV on average (23% of those formation energies) and up to 1.0. A state with fewer than two unpaired electrons had our DFT code's light search for lower electronic states, and its standard one lowered none of 180 such states. In 139 defects, VASP's r²SCAN levels on the same structures differed by 0.02 eV on average (0.8% of the first layer's HSE06 gap).", "notes": ["In charge +1 and 0 the atoms ended in different forms in HSE06 and r²SCAN, so part of their difference is one of structure.", "In HSE06's charge −2 the stack has rebonded well beyond the defect, and an atom over 5 Å away has moved by over 1 Å. Its energy and levels include that rearrangement.", "In HSE06's charge +2 two separate pairs of anions have bonded to each other (O58–O134 and O73–O81). A neutral interstitial makes one such peroxide, and the second takes the two holes. A level that makes it may be the stack's own, and the search reaches it beside only some defects.", "In HSE06's charge +2, 0, −1 and −2 the added atom has displaced one of the stack's own, which leaves O134 or O58 as the interstitial. ", "In HSE06's charge +2 and +1 the atoms that have moved or rebonded reach nearly or right across the cell, so that form may need its own periodic images. A cell of twice the area gave no check of it.", "A level within about 1 eV of an edge of amorphous La₂O₃ may be that of a carrier which the glass traps by itself, beside the defect.", "In charge +2 it lies 4.6 Å into the amorphous La₂O₃ from interface 1, amorphous La₂O₃ under amorphous SiO₂.", "In the cell of twice the area, the stack rearranged far from the defect in charge −2, so that gives no check."], "conventions": "Edges, levels and orbitals count from each functional's own valence edge of amorphous La₂O₃, where that layer comes nearest to the defect. A formation energy has the Fermi level there, and exchanges atoms with O₂ molecules. Atoms keep their numbers in the clean stack. The near atoms' places count from the defect's centre, with z across the layers. Each is at its periodic image nearest that, so a bond may cross the cell's edge. An IAO charge is an atom's charge in our DFT code's intrinsic atomic orbitals. A distortion includes any shift of whole layers against each other, which so small a cell can exaggerate.", "band_edges_eV": {"HSE06": {"amorphous La₂O₃": {"valence": 0.0, "conduction": 4.72}, "amorphous SiO₂": {"valence": -2.09, "conduction": 5.38}}, "HISS": {"amorphous La₂O₃": {"valence": 0.0, "conduction": 5.35}, "amorphous SiO₂": {"valence": -2.38, "conduction": 6.16}}, "TASK": {"amorphous La₂O₃": {"valence": 0.0, "conduction": 4.85}, "amorphous SiO₂": {"valence": -2.16, "conduction": 6.34}}, "r²SCAN": {"amorphous La₂O₃": {"valence": 0.0, "conduction": 3.73}, "amorphous SiO₂": {"valence": -1.97, "conduction": 4.39}}}, "lowest held charges as the Fermi level rises through the gap of amorphous La₂O₃": {"HSE06": ["+2", "0", "−2"], "HISS": ["+2", "0", "−2"], "TASK": ["+2", "0", "−2"], "r²SCAN": ["+2", "0", "−2"]}, "charge_transition_levels": [{"charges": "+2/+1", "eV": {"HSE06": 1.62, "HISS": 2.06, "TASK": 0.85, "r²SCAN": 0.85}, "against amorphous La₂O₃": {"in the gap": ["HSE06", "HISS", "TASK", "r²SCAN"]}, "in_HSE06": {"both_charges_can_be_the_lowest": false, "note": "The two charges differ in their bonds, so the distortion and any relaxation energy include that rebonding, which may have a barrier.", "from the edges of amorphous La₂O₃, eV": {"over_valence": 1.62, "under_conduction": 3.11}, "from the edges of amorphous SiO₂, eV": {"over_valence": 3.71, "under_conduction": 3.77}}}, {"charges": "+2/0", "eV": {"HSE06": 1.19, "HISS": 1.6, "TASK": 0.48, "r²SCAN": 0.48}, "against amorphous La₂O₃": {"in the gap": ["HSE06", "HISS", "TASK", "r²SCAN"]}, "in_HSE06": {"both_charges_can_be_the_lowest": true, "note": "The two charges differ in their bonds, so the distortion and any relaxation energy include that rebonding, which may have a barrier.", "from the edges of amorphous La₂O₃, eV": {"over_valence": 1.19, "under_conduction": 3.54}, "from the edges of amorphous SiO₂, eV": {"over_valence": 3.28, "under_conduction": 4.2}}}, {"charges": "+1/0", "eV": {"HSE06": 0.76, "HISS": 1.15, "TASK": 0.1, "r²SCAN": 0.1}, "against amorphous La₂O₃": {"in the gap": ["HSE06", "HISS", "TASK", "r²SCAN"]}, "in_HSE06": {"both_charges_can_be_the_lowest": false, "note": "The two charges differ in their bonds, so the distortion and any relaxation energy include that rebonding, which may have a barrier.", "from the edges of amorphous La₂O₃, eV": {"over_valence": 0.76, "under_conduction": 3.97}, "from the edges of amorphous SiO₂, eV": {"over_valence": 2.84, "under_conduction": 4.63}, "at the fixed atoms of charge +1": {"vertical_level_eV": 2.66, "relaxation_energy_eV": 1.9}}}, {"charges": "0/−1", "eV": {"HSE06": 2.13, "HISS": 2.65, "TASK": 1.1, "r²SCAN": 1.21}, "against amorphous La₂O₃": {"in the gap": ["HSE06", "HISS", "TASK", "r²SCAN"]}, "in_HSE06": {"both_charges_can_be_the_lowest": false, "mass_weighted_distortion_angstrom_root_u": 8.2, "note": "The two charges differ in their bonds, so the distortion and any relaxation energy include that rebonding, which may have a barrier.", "from the edges of amorphous La₂O₃, eV": {"over_valence": 2.13, "under_conduction": 2.59}, "from the edges of amorphous SiO₂, eV": {"over_valence": 4.22, "under_conduction": 3.25}, "eV in a cell of twice the area": 2.18}}, {"charges": "0/−2", "eV": {"HSE06": 1.47, "HISS": 1.92, "TASK": 0.5, "r²SCAN": 0.68}, "against amorphous La₂O₃": {"in the gap": ["HSE06", "HISS", "TASK", "r²SCAN"]}, "in_HSE06": {"both_charges_can_be_the_lowest": true, "note": "The two charges differ in their bonds, so the distortion and any relaxation energy include that rebonding, which may have a barrier.", "from the edges of amorphous La₂O₃, eV": {"over_valence": 1.47, "under_conduction": 3.26}, "from the edges of amorphous SiO₂, eV": {"over_valence": 3.56, "under_conduction": 3.92}}}, {"charges": "−1/−2", "eV": {"HSE06": 0.8, "HISS": 1.18, "TASK": -0.11, "r²SCAN": 0.16}, "against amorphous La₂O₃": {"in the gap": ["HSE06", "HISS", "r²SCAN"], "under the valence edge": ["TASK"]}, "in_HSE06": {"both_charges_can_be_the_lowest": false, "note": "The two charges differ in their bonds, so the distortion and any relaxation energy include that rebonding, which may have a barrier.", "from the edges of amorphous La₂O₃, eV": {"over_valence": 0.8, "under_conduction": 3.92}, "from the edges of amorphous SiO₂, eV": {"over_valence": 2.89, "under_conduction": 4.58}, "at the fixed atoms of charge −1": {"vertical_level_eV": 2.83, "relaxation_energy_eV": 2.03}}}], "U = E(q+1) + E(q−1) − 2E(q), in eV, by q": {"+1": {"HSE06": -0.86, "HISS": -0.91, "TASK": -0.74, "r²SCAN": -0.76}, "0": {"HSE06": 1.38, "HISS": 1.5, "TASK": 1.0, "r²SCAN": 1.11}, "−1": {"HSE06": -1.33, "HISS": -1.46, "TASK": -1.21, "r²SCAN": -1.04}}, "charge_states": [{"charge": "+2", "formation_energy_eV": {"HSE06": -2.68, "HISS": -3.61, "r²SCAN": -1.4}, "in_HSE06": {"net_spin_moment_mu_B": 0, "atoms": [{"atom": "O196", "bonds_angstrom": {"La29": 2.475, "La22": 2.504, "La18": 2.576, "La33": 2.624, "La11": 2.771}, "iao_charge": -0.76}, {"atom": "La10", "bonds_angstrom": {"O56": 2.297, "O87": 2.325, "O86": 2.369, "O75": 2.436, "O178": 2.511, "O81": 2.857}, "iao_charge": 1.09, "iao_charge_in_the_clean_stack": 1.1}, {"atom": "O195", "bonds_angstrom": {"La22": 2.368, "La16": 2.387, "La3": 2.388, "La8": 2.962}, "bond_angles_degrees": [77.4, 85.0, 95.0, 104.3, 154.3, 160.7], "iao_charge": -0.72, "iao_charge_in_the_clean_stack": -0.72}, {"atom": "La11", "bonds_angstrom": {"O132": 2.253, "O184": 2.312, "O88": 2.316, "O168": 2.341, "O196": 2.771}, "iao_charge": 1.06, "iao_charge_in_the_clean_stack": 1.02}, {"atom": "O58", "bonds_angstrom": {"O134": 1.472, "La18": 2.472, "La3": 3.011}, "bond_angles_degrees": [75.8, 128.0, 144.5], "iao_charge": -0.44, "iao_charge_in_the_clean_stack": -0.74}, {"atom": "O73", "bonds_angstrom": {"O81": 1.452, "La33": 2.455, "La23": 2.566, "La20": 2.972}, "bond_angles_degrees": [81.1, 81.1, 102.4, 102.9, 123.6, 146.9], "iao_charge": -0.41, "iao_charge_in_the_clean_stack": -0.68}, {"atom": "La13", "bonds_angstrom": {"O55": 2.367, "O66": 2.392, "O132": 2.454, "O39": 2.514, "O128": 2.599, "O76": 2.794, "O176": 2.894}, "iao_charge": 1.21, "iao_charge_in_the_clean_stack": 1.2}, {"atom": "O41", "bonds_angstrom": {"La2": 2.223, "La23": 2.289, "La33": 2.585}, "bond_angles_degrees": [102.5, 106.7, 125.4], "iao_charge": -0.69, "iao_charge_in_the_clean_stack": -0.7}], "new_bonds_angstrom": {"La3–O58": 3.01, "La11–O196": 2.77, "La13–O76": 2.79, "La13–O176": 2.89, "La14–O193": 3.05, "La18–O196": 2.58, "La19–O168": 2.69, "La22–O196": 2.5, "La29–O196": 2.47, "La33–O196": 2.62, "La34–O62": 2.83, "O58–O134": 1.47, "O73–O81": 1.45}, "broken_bonds_angstrom": {"La10–O195": 3.51, "La11–O58": 4.19, "La11–O73": 3.53, "La13–O41": 3.57, "La14–O76": 3.52, "La22–O58": 5.05, "La24–O62": 3.31, "La26–O193": 3.27, "La29–O58": 5.45, "La33–O58": 6.67}, "largest_move_of_a_host_atom_angstrom": {"within 5 Å": 3.96, "beyond": 0.81}, "included_correction_for_periodic_images_eV": -0.06, "near_atoms_angstrom": {"O196": [0.03, 0.08, 0.01], "La29": [-0.6, -1.45, -1.83], "La18": [-0.43, -1.72, 1.79], "La22": [2.26, 0.59, -1.02], "La33": [-1.29, 2.09, -1.03], "La11": [0.83, 1.71, 2.1], "O75": [-2.42, 0.12, -1.86], "O137": [1.67, -2.01, -1.68], "O88": [-0.46, 0.11, 3.15], "O71": [-1.37, -2.93, -0.2], "O128": [0.86, 2.72, -1.55], "O73": [-2.54, 1.81, 1.06], "O195": [3.3, -0.61, 0.75], "O132": [2.42, 2.36, 0.63], "O170": [-0.38, 0.48, -3.59], "O58": [1.6, -2.28, 3.08], "O189": [2.2, 1.03, -3.47], "O81": [-3.58, 2.46, 0.27], "La16": [3.35, -2.86, -0.03], "O168": [2.67, 1.04, 3.38], "O41": [-1.06, 4.32, 0.27], "La20": [-3.11, 0.08, 3.41], "La10": [-4.62, 0.03, -0.82], "O134": [0.49, -2.56, 4.01], "O56": [4.57, 1.37, -1.28], "O184": [0.88, 3.68, 3.32], "La8": [4.51, 2.0, 1.46], "La13": [2.41, 4.53, -0.51], "O178": [-4.97, 0.11, 1.67], "La23": [-2.43, 4.16, 2.1], "La3": [4.35, -1.08, 2.83], "La2": [-1.25, -5.16, -1.34], "O55": [2.39, -4.85, 1.21], "O86": [-4.76, 0.03, -3.18], "O87": [-5.2, -2.22, -0.89], "O39": [0.91, -5.37, -2.21], "O176": [3.29, 3.87, -3.19], "O76": [3.85, -4.38, -1.68], "O66": [4.58, 4.16, 0.43]}}, "higher_forms_without_the_electronic_search": {"r²SCAN": [{"eV_higher": 0.75, "net_spin_moment_mu_B": 0, "new_bonds_angstrom": {"La2–O160": 3.11, "La6–O176": 2.75, "La11–O196": 2.57, "La20–O196": 3.04, "La23–O196": 2.65, "La33–O196": 2.58, "O58–O73": 1.49, "O73–O196": 1.42}, "broken_bonds_angstrom": {"La6–O137": 3.72, "La11–O73": 3.2, "La23–O73": 3.91}}]}}, {"charge": "+1", "formation_energy_eV": {"HSE06": -1.06, "HISS": -1.56, "r²SCAN": -0.55}, "in_HSE06": {"net_spin_moment_mu_B": 1, "atoms": [{"atom": "O196", "bonds_angstrom": {"O73": 1.308, "La33": 2.511, "La23": 2.631, "La11": 2.715}, "bond_angles_degrees": [85.9, 93.3, 103.0, 116.7, 117.3, 124.7], "iao_charge": -0.22}, {"atom": "O73", "bonds_angstrom": {"O196": 1.308, "La20": 2.696, "La10": 2.985}, "bond_angles_degrees": [98.4, 110.2, 132.7], "iao_charge": -0.15, "iao_charge_in_the_clean_stack": -0.68}, {"atom": "La8", "bonds_angstrom": {"O132": 2.311, "O153": 2.351, "O178": 2.398, "O66": 2.408, "O81": 2.531, "O56": 2.817}, "iao_charge": 1.09, "iao_charge_in_the_clean_stack": 1.1}, {"atom": "O168", "bonds_angstrom": {"La11": 2.293, "La12": 2.327, "La3": 2.462, "La19": 3.115}, "bond_angles_degrees": [86.6, 99.5, 104.4, 106.0, 120.7, 134.3], "iao_charge": -0.71, "iao_charge_in_the_clean_stack": -0.77}, {"atom": "O195", "bonds_angstrom": {"La16": 2.284, "La22": 2.397, "La3": 2.415}, "bond_angles_degrees": [101.9, 108.8, 136.5], "iao_charge": -0.73, "iao_charge_in_the_clean_stack": -0.72}, {"atom": "La10", "bonds_angstrom": {"O87": 2.247, "O56": 2.311, "O86": 2.397, "O75": 2.402, "O178": 2.578, "O81": 2.836, "O73": 2.985}, "iao_charge": 1.06, "iao_charge_in_the_clean_stack": 1.1}, {"atom": "La11", "bonds_angstrom": {"O132": 2.281, "O168": 2.293, "O88": 2.337, "O184": 2.343, "O196": 2.715, "O58": 2.857}, "iao_charge": 1.01, "iao_charge_in_the_clean_stack": 1.02}, {"atom": "La16", "bonds_angstrom": {"O195": 2.284, "O76": 2.346, "O55": 2.391, "O137": 2.456, "O47": 2.481}, "iao_charge": 1.09, "iao_charge_in_the_clean_stack": 1.1}], "new_bonds_angstrom": {"La8–O81": 2.53, "La10–O73": 2.98, "La11–O196": 2.72, "La20–O73": 2.7, "La23–O196": 2.63, "La33–O196": 2.51, "O73–O196": 1.31}, "broken_bonds_angstrom": {"La8–O168": 3.59, "La8–O195": 3.83, "La10–O195": 4.29, "La11–O73": 3.5, "La16–O87": 3.66, "La23–O73": 3.54}, "largest_move_of_a_host_atom_angstrom": {"within 5 Å": 1.55, "beyond": 0.87}, "hirshfeld_spins": {"O73": 0.53, "O196": 0.35}, "hyperfine_couplings_MHz": [{"atom": "O73", "isotope": "O-17", "isotropic": -52.2, "principal_values": [-253.9, 46.7, 50.6]}, {"atom": "O196", "isotope": "O-17", "isotropic": -34.7, "principal_values": [-168.4, 29.8, 34.4]}, {"atom": "La23", "isotope": "La-139", "isotropic": 17.5, "principal_values": [9.4, 9.7, 33.3]}, {"atom": "La11", "isotope": "La-139", "isotropic": 7.0, "principal_values": [-1.0, -1.0, 23.0]}], "localised_orbitals": [{"eV": 2.09, "spin": "down", "filling": 0.0, "share_on_the_near_atoms": 0.96, "largest_shares": {"O73": 0.51, "O196": 0.34}}], "included_correction_for_periodic_images_eV": -0.02, "near_atoms_angstrom": {"O58": [0.01, 0.01, -0.05], "La29": [-0.62, -1.32, -1.83], "La22": [2.26, 0.61, -0.96], "La18": [-0.46, -1.78, 1.81], "O73": [-2.28, 0.79, 1.11], "La11": [0.97, 1.44, 2.24], "O196": [-1.6, 1.85, 1.45], "La33": [-1.37, 2.28, -1.01], "O195": [2.78, -0.88, 0.85], "O128": [0.83, 2.65, -1.4], "O75": [-2.38, 0.45, -2.03], "O71": [-1.39, -2.86, -0.19], "O137": [1.56, -2.18, -1.81], "O88": [-0.48, -0.01, 3.37], "O132": [2.52, 2.24, 0.77], "O170": [-0.35, 0.42, -3.73], "O189": [2.2, 1.04, -3.43], "La16": [2.98, -3.0, 0.02], "O168": [2.63, 0.61, 3.59], "La10": [-4.48, 0.35, -0.86], "La20": [-3.07, 0.02, 3.57], "O56": [4.47, 1.33, -1.31], "O184": [0.86, 3.57, 3.21], "O81": [-4.11, 3.0, 0.08], "O87": [-4.67, -1.89, -0.95], "O55": [1.85, -4.6, 1.4], "La3": [4.34, -0.91, 2.69], "La12": [1.35, -0.72, 5.0], "O178": [-5.06, 0.32, 1.65], "La23": [-2.64, 4.22, 1.92], "La8": [4.76, 2.37, 1.3], "O86": [-4.75, 0.03, -3.22], "O47": [4.82, -3.0, 1.69], "O76": [4.22, -4.04, -1.67], "O66": [4.11, 4.56, 0.52], "La19": [2.7, 3.43, 4.91], "O153": [4.65, 3.43, 3.39]}}, "higher_forms_without_the_electronic_search": {"HSE06": [{"eV_higher": 0.17, "net_spin_moment_mu_B": 1, "new_bonds_angstrom": {"La3–O58": 3.08, "La11–O196": 2.81, "La12–O58": 2.63, "La18–O196": 2.52, "La19–O168": 2.74, "La20–O73": 2.81, "La22–O196": 2.49, "La29–O196": 2.41, "La33–O196": 2.73, "La34–O62": 2.83, "O58–O134": 1.47}, "broken_bonds_angstrom": {"La10–O195": 3.45, "La11–O58": 4.23, "La22–O58": 5.08, "La24–O62": 3.19, "La29–O58": 5.47, "La33–O58": 6.67}}], "r²SCAN": [{"eV_higher": 0.06, "net_spin_moment_mu_B": 1, "new_bonds_angstrom": {"La10–O196": 3.0, "La18–O196": 3.0, "La20–O196": 2.69, "O73–O196": 1.35}}, {"eV_higher": 0.17, "net_spin_moment_mu_B": 1, "new_bonds_angstrom": {"La3–O196": 2.61, "La10–O196": 2.58, "La20–O196": 2.47, "La35–O196": 2.73, "O178–O196": 1.46}}, {"eV_higher": 0.4, "net_spin_moment_mu_B": 1, "new_bonds_angstrom": {"La10–O195": 2.88, "La11–O196": 2.7, "La16–O58": 2.93, "La18–O196": 2.6, "La29–O196": 2.54, "O58–O196": 1.49}, "broken_bonds_angstrom": {"La29–O58": 3.49, "La33–O58": 4.48}}]}}, {"charge": "0", "formation_energy_eV": {"HSE06": -0.31, "HISS": -0.41, "r²SCAN": -0.45}, "in_HSE06": {"net_spin_moment_mu_B": 0, "atoms": [{"atom": "O196", "bonds_angstrom": {"La29": 2.314, "La22": 2.465, "La18": 2.682, "La11": 2.734, "La33": 2.795}, "iao_charge": -0.73}, {"atom": "La10", "bonds_angstrom": {"O56": 2.319, "O87": 2.328, "O86": 2.382, "O75": 2.426, "O178": 2.509, "O81": 2.686}, "iao_charge": 1.07, "iao_charge_in_the_clean_stack": 1.1}, {"atom": "O195", "bonds_angstrom": {"O58": 1.457, "La16": 2.476, "La3": 2.486, "La22": 2.565, "La8": 3.038}, "iao_charge": -0.38, "iao_charge_in_the_clean_stack": -0.72}, {"atom": "La11", "bonds_angstrom": {"O132": 2.284, "O73": 2.288, "O88": 2.317, "O184": 2.4, "O168": 2.675, "O196": 2.734}, "iao_charge": 1.02, "iao_charge_in_the_clean_stack": 1.02}, {"atom": "O58", "bonds_angstrom": {"O195": 1.457, "La16": 2.555, "La3": 2.563, "La18": 2.637}, "bond_angles_degrees": [70.2, 70.4, 91.2, 103.9, 136.4, 152.4], "iao_charge": -0.41, "iao_charge_in_the_clean_stack": -0.74}, {"atom": "La22", "bonds_angstrom": {"O56": 2.34, "O132": 2.372, "O128": 2.397, "O189": 2.439, "O196": 2.465, "O195": 2.565, "O137": 2.941}, "iao_charge": 1.1, "iao_charge_in_the_clean_stack": 1.11}, {"atom": "La29", "bonds_angstrom": {"O196": 2.314, "O71": 2.316, "O137": 2.386, "O75": 2.42, "O170": 2.657, "O194": 2.857}, "iao_charge": 1.08, "iao_charge_in_the_clean_stack": 1.1}, {"atom": "La33", "bonds_angstrom": {"O73": 2.312, "O128": 2.376, "O75": 2.404, "O81": 2.488, "O193": 2.585, "O41": 2.785, "O196": 2.795}, "iao_charge": 1.1, "iao_charge_in_the_clean_stack": 1.1}], "new_bonds_angstrom": {"La3–O58": 2.56, "La11–O196": 2.73, "La16–O58": 2.55, "La18–O196": 2.68, "La19–O168": 2.56, "La22–O196": 2.46, "La29–O196": 2.31, "La33–O196": 2.79, "O58–O195": 1.46}, "broken_bonds_angstrom": {"La10–O195": 3.81, "La11–O58": 3.23, "La22–O58": 3.52, "La29–O58": 4.55, "La33–O58": 5.71}, "largest_move_of_a_host_atom_angstrom": {"within 5 Å": 2.92, "beyond": 0.33}, "included_correction_for_periodic_images_eV": 0.0, "near_atoms_angstrom": {"O196": [0.0, 0.0, 0.0], "La29": [-0.65, -1.36, -1.76], "La22": [2.09, 0.75, -1.07], "La18": [-0.38, -1.89, 1.86], "La11": [0.64, 1.55, 2.16], "La33": [-1.49, 2.21, -0.84], "O73": [-1.46, 2.12, 1.47], "O75": [-2.44, 0.26, -1.87], "O58": [2.19, -1.27, 1.8], "O137": [1.62, -2.09, -1.68], "O128": [0.75, 2.7, -1.47], "O71": [-1.45, -2.87, -0.19], "O195": [3.07, -0.54, 0.91], "O132": [2.25, 2.3, 0.72], "O88": [-0.48, -0.08, 3.36], "O170": [-0.44, 0.44, -3.7], "O189": [2.11, 1.08, -3.49], "La16": [3.17, -2.87, 0.07], "O168": [2.86, 1.0, 3.56], "La10": [-4.62, 0.29, -0.81], "O56": [4.35, 1.32, -1.25], "O81": [-3.83, 2.78, -0.2], "O41": [-0.9, 4.69, 0.28], "O184": [3.62, 3.33], "O194": [-2.17, -2.25, -4.0], "La8": [4.37, 2.13, 1.51], "O193": [-1.74, 3.97, -2.72], "O178": [-5.02, 0.28, 1.67], "La3": [4.48, -0.98, 2.91], "O87": [-5.0, -2.01, -0.87], "O86": [-4.81, 0.12, -3.18]}}, "change of HSE06's formation energy in a cell of twice the area, eV": -0.02, "higher_forms_without_the_electronic_search": {"HSE06": [{"eV_higher": 0.07, "net_spin_moment_mu_B": 0, "new_bonds_angstrom": {"La3–O196": 2.33, "La10–O196": 2.53, "La17–O89": 2.55, "La18–O55": 2.61, "La20–O196": 2.39, "La23–O178": 2.72, "La34–O62": 2.58, "La35–O196": 2.63, "O81–O178": 1.44}, "broken_bonds_angstrom": {"La3–O178": 4.4, "La17–O142": 3.61, "La20–O178": 4.2, "La27–O55": 3.75}}], "r²SCAN": [{"eV_higher": 0.04, "net_spin_moment_mu_B": 0, "new_bonds_angstrom": {"La11–O196": 2.74, "La12–O58": 2.57, "La18–O196": 2.49, "La22–O196": 2.54, "La29–O196": 2.37, "La33–O196": 2.94, "O58–O134": 1.5}, "broken_bonds_angstrom": {"La11–O58": 4.21, "La22–O58": 5.24, "La29–O58": 5.58, "La33–O58": 6.84}}, {"eV_higher": 0.14, "net_spin_moment_mu_B": 0, "new_bonds_angstrom": {"La3–O196": 2.62, "La10–O196": 2.59, "La20–O196": 2.48, "La35–O196": 2.73, "O178–O196": 1.47}}, {"eV_higher": 0.36, "net_spin_moment_mu_B": 0, "new_bonds_angstrom": {"La18–O196": 2.46, "La20–O196": 2.47, "La35–O196": 2.48, "O158–O196": 1.49}, "broken_bonds_angstrom": {"La20–O158": 3.67}}, {"eV_higher": 0.4, "net_spin_moment_mu_B": 0, "new_bonds_angstrom": {"La10–O73": 2.88, "La11–O196": 2.49, "La18–O73": 2.71, "La23–O196": 2.56, "La33–O196": 2.47, "O73–O196": 1.47}, "broken_bonds_angstrom": {"La11–O73": 3.46, "La23–O73": 3.72}}, {"eV_higher": 0.48, "net_spin_moment_mu_B": 0, "new_bonds_angstrom": {"La10–O195": 2.64, "La11–O196": 2.72, "La16–O58": 2.96, "La29–O196": 2.5, "La33–O196": 3.04, "O58–O196": 1.49}, "broken_bonds_angstrom": {"La16–O87": 3.19, "La29–O58": 3.41, "La33–O58": 4.35}}, {"eV_higher": 1.02, "net_spin_moment_mu_B": 2, "new_bonds_angstrom": {"La3–O58": 2.67, "La11–O196": 2.82, "La12–O58": 2.53, "La18–O196": 2.64, "La22–O196": 2.49, "La28–O58": 2.82, "La29–O196": 2.4, "La31–O134": 3.14, "La33–O196": 2.71}, "broken_bonds_angstrom": {"La11–O58": 4.04, "La22–O58": 4.77, "La29–O58": 5.27, "La33–O58": 6.47}}, {"eV_higher": 1.13, "net_spin_moment_mu_B": 2, "new_bonds_angstrom": {"La3–O134": 3.09, "La17–O85": 2.55, "La18–O196": 2.41, "La20–O196": 2.47, "La28–O158": 2.41, "La31–O89": 3.02, "La31–O196": 2.77, "La35–O196": 2.46}, "broken_bonds_angstrom": {"La19–O177": 3.19, "La20–O158": 4.33, "La28–O85": 3.81, "La35–O158": 3.57}}]}}, {"charge": "−1", "formation_energy_eV": {"HSE06": 1.82, "HISS": 2.24, "r²SCAN": 0.76}, "in_HSE06": {"net_spin_moment_mu_B": 1, "atoms": [{"atom": "O196", "bonds_angstrom": {"La29": 2.301, "La22": 2.569, "La18": 2.593, "La11": 2.63, "La33": 3.071}, "iao_charge": -0.73}, {"atom": "O58", "bonds_angstrom": {"La18": 2.468, "La12": 2.525, "La3": 2.602, "La16": 2.931}, "bond_angles_degrees": [77.1, 90.3, 95.5, 96.1, 160.2, 167.4], "iao_charge": -0.55, "iao_charge_in_the_clean_stack": -0.74}, {"atom": "O134", "bonds_angstrom": {"La28": 2.325, "La18": 2.428, "La12": 2.445}, "bond_angles_degrees": [98.7, 100.4, 138.9], "iao_charge": -0.63, "iao_charge_in_the_clean_stack": -0.71}, {"atom": "La11", "bonds_angstrom": {"O73": 2.272, "O132": 2.286, "O88": 2.329, "O184": 2.435, "O196": 2.63, "O168": 2.632}, "iao_charge": 1.01, "iao_charge_in_the_clean_stack": 1.02}, {"atom": "La16", "bonds_angstrom": {"O76": 2.314, "O195": 2.386, "O137": 2.448, "O55": 2.461, "O47": 2.472, "O58": 2.931}, "iao_charge": 1.11, "iao_charge_in_the_clean_stack": 1.1}, {"atom": "O87", "bonds_angstrom": {"La35": 2.261, "La10": 2.29, "La32": 2.298}, "bond_angles_degrees": [109.2, 120.1, 129.1], "iao_charge": -0.67, "iao_charge_in_the_clean_stack": -0.69}, {"atom": "La22", "bonds_angstrom": {"O132": 2.348, "O195": 2.367, "O56": 2.394, "O189": 2.474, "O128": 2.535, "O196": 2.569, "O137": 2.927}, "iao_charge": 1.1, "iao_charge_in_the_clean_stack": 1.11}, {"atom": "La29", "bonds_angstrom": {"O196": 2.301, "O71": 2.308, "O137": 2.366, "O75": 2.424, "O170": 2.68, "O194": 2.959}, "iao_charge": 1.08, "iao_charge_in_the_clean_stack": 1.1}], "new_bonds_angstrom": {"La3–O58": 2.6, "La11–O196": 2.63, "La12–O58": 2.52, "La16–O58": 2.93, "La18–O196": 2.59, "La19–O168": 2.6, "La22–O196": 2.57, "La29–O196": 2.3, "La33–O196": 3.07}, "broken_bonds_angstrom": {"La11–O58": 3.54, "La16–O87": 3.54, "La22–O58": 4.42, "La29–O58": 5.03, "La33–O58": 6.35}, "largest_move_of_a_host_atom_angstrom": {"within 5 Å": 3.53, "beyond": 0.39}, "hirshfeld_spins": {"O58": 0.61, "O134": 0.34}, "hyperfine_couplings_MHz": [{"atom": "O58", "isotope": "O-17", "isotropic": -58.2, "principal_values": [-259.3, 41.9, 43.0]}, {"atom": "O134", "isotope": "O-17", "isotropic": -45.8, "principal_values": [-161.6, 11.4, 12.8]}, {"atom": "La18", "isotope": "La-139", "isotropic": -31.7, "principal_values": [-33.2, -31.8, -30.3]}, {"atom": "La12", "isotope": "La-139", "isotropic": -27.7, "principal_values": [-29.4, -27.6, -26.0]}], "localised_orbitals": [{"eV": 2.68, "spin": "down", "filling": 0.0, "share_on_the_near_atoms": 0.59, "largest_shares": {"O58": 0.54, "O134": 0.3}}], "included_correction_for_periodic_images_eV": -0.02, "near_atoms_angstrom": {"O196": [0.11, -0.13, 0.16], "La29": [-0.65, -1.32, -1.66], "La22": [2.24, 0.69, -1.02], "La11": [0.63, 1.5, 2.15], "La18": [-0.45, -1.91, 1.96], "La33": [-1.5, 2.27, -0.87], "O73": [-1.43, 2.14, 1.42], "O75": [-2.45, 0.3, -1.82], "O137": [1.59, -2.08, -1.71], "O128": [0.75, 2.7, -1.46], "O71": [-1.43, -2.89, -0.15], "O132": [2.26, 2.25, 0.74], "O88": [-0.55, -0.08, 3.39], "O195": [3.59, -0.51, 0.51], "O58": [1.92, -1.76, 2.64], "O170": [-0.43, 0.43, -3.67], "La16": [3.03, -2.8, 0.14], "O189": [2.14, 1.06, -3.47], "O168": [2.84, 1.0, 3.48], "La10": [-4.71, 0.31, -0.78], "O56": [4.43, 1.59, -1.39], "O134": [0.37, -2.69, 4.11], "O184": [0.9, 3.62, 3.31], "La35": [-3.84, -3.24, 0.7], "O194": [-2.19, -2.24, -4.01], "La12": [1.47, -0.64, 4.86], "O87": [-4.71, -1.97, -0.96], "O55": [2.01, -4.64, 1.4], "La3": [4.4, -0.97, 2.73], "O76": [4.02, -4.02, -1.56], "O47": [4.91, -3.04, 1.72], "La28": [0.93, -4.89, 3.57], "La32": [-5.03, -3.28, -2.82]}}, "change of HSE06's formation energy in a cell of twice the area, eV": 0.03, "higher_forms_without_the_electronic_search": {"r²SCAN": [{"eV_higher": 0.3, "net_spin_moment_mu_B": 1, "new_bonds_angstrom": {"La17–O85": 2.54, "La18–O196": 2.41, "La20–O196": 2.5, "La23–O158": 2.87, "La28–O158": 2.49, "La31–O196": 2.7, "La35–O196": 2.48}, "broken_bonds_angstrom": {"La20–O158": 4.54, "La23–O81": 3.45, "La23–O146": 3.22, "La28–O85": 3.81, "La35–O158": 3.44}}, {"eV_higher": 0.43, "net_spin_moment_mu_B": 1, "new_bonds_angstrom": {"La10–O196": 2.49, "La18–O196": 2.83, "La20–O196": 2.53, "La35–O196": 2.67}, "broken_bonds_angstrom": {"La8–O168": 3.2}}]}}, {"charge": "−2", "formation_energy_eV": {"HSE06": 2.63, "HISS": 3.43}, "in_HSE06": {"net_spin_moment_mu_B": 0, "atoms": [{"atom": "O196", "bonds_angstrom": {"La29": 2.241, "La22": 2.443, "La11": 2.599, "La33": 2.72}, "bond_angles_degrees": [88.5, 91.3, 97.5, 98.4, 104.0, 163.4], "iao_charge": -0.71}, {"atom": "La12", "bonds_angstrom": {"O58": 2.378, "O167": 2.407, "O88": 2.408, "O134": 2.477, "O62": 2.547, "O74": 2.773}, "iao_charge": 1.14, "iao_charge_in_the_clean_stack": 1.11}, {"atom": "O168", "bonds_angstrom": {"La8": 2.344, "La3": 2.425, "La19": 2.46, "La11": 2.623}, "bond_angles_degrees": [89.7, 100.4, 100.7, 101.1, 107.7, 147.6], "iao_charge": -0.72, "iao_charge_in_the_clean_stack": -0.77}, {"atom": "La16", "bonds_angstrom": {"O76": 2.317, "O195": 2.317, "O47": 2.368, "O137": 2.441, "O87": 2.473}, "iao_charge": 1.09, "iao_charge_in_the_clean_stack": 1.1}, {"atom": "O55", "bonds_angstrom": {"La18": 2.327, "La28": 2.441, "La13": 2.453}, "bond_angles_degrees": [93.0, 109.1, 145.5], "iao_charge": -0.77, "iao_charge_in_the_clean_stack": -0.78}, {"atom": "La18", "bonds_angstrom": {"O55": 2.327, "O58": 2.344, "O134": 2.405, "O158": 2.496, "O71": 2.545}, "iao_charge": 1.11, "iao_charge_in_the_clean_stack": 1.1}, {"atom": "O88", "bonds_angstrom": {"La12": 2.408, "La11": 2.423, "La4": 2.46, "La20": 2.588}, "bond_angles_degrees": [92.6, 93.6, 100.5, 115.6, 119.0, 129.7], "iao_charge": -0.74, "iao_charge_in_the_clean_stack": -0.7}, {"atom": "La22", "bonds_angstrom": {"O132": 2.309, "O195": 2.384, "O128": 2.427, "O56": 2.442, "O196": 2.443, "O189": 2.457}, "iao_charge": 1.06, "iao_charge_in_the_clean_stack": 1.11}], "new_bonds_angstrom": {"La3–O58": 2.72, "La4–O88": 2.46, "La11–O196": 2.6, "La12–O58": 2.38, "La18–O55": 2.33, "La19–O168": 2.46, "La22–O196": 2.44, "La29–O196": 2.24, "La31–O134": 2.72, "La33–O196": 2.72}, "broken_bonds_angstrom": {"La12–O168": 3.47, "La16–O55": 3.58, "La18–O88": 3.73, "La22–O58": 4.28, "La27–O55": 3.83, "La29–O58": 4.82, "La31–O45": 3.35, "La33–O58": 5.63}, "largest_move_of_a_host_atom_angstrom": {"within 5 Å": 3.1, "beyond": 1.24}, "included_correction_for_periodic_images_eV": -0.25, "near_atoms_angstrom": {"O196": [0.21, 0.11, -0.15], "La29": [-0.5, -1.32, -1.72], "La11": [0.82, 1.22, 2.12], "La22": [2.3, 1.0, -1.07], "La33": [-1.42, 2.19, -0.8], "O73": [-1.31, 2.05, 1.46], "La18": [-0.12, -2.46, 1.82], "O75": [-2.47, 0.23, -1.8], "O71": [-1.44, -2.9, -0.31], "O58": [1.63, -1.1, 2.6], "O137": [1.72, -2.14, -1.77], "O128": [0.77, 2.85, -1.46], "O132": [2.26, 2.45, 0.73], "O170": [-0.41, 0.49, -3.67], "O195": [3.81, -0.24, 0.29], "O88": [-0.56, 0.54, 3.99], "O158": [-2.51, -2.28, 2.52], "O189": [2.15, 1.18, -3.52], "La16": [3.59, -2.48, -0.24], "La20": [-3.04, 0.04, 3.43], "O168": [3.2, 1.32, 3.22], "O55": [1.14, -4.39, 1.54], "La13": [1.53, 4.64, 0.13], "O134": [-0.09, -2.92, 4.18], "La12": [1.13, -0.9, 4.92], "O56": [4.52, 1.92, -1.45], "La3": [4.32, -0.78, 2.73], "La8": [4.44, 2.36, 1.52], "O87": [-5.1, -1.99, -0.96], "La4": [-0.75, 2.85, 4.83], "O47": [4.89, -2.91, 1.69], "O76": [4.13, -4.16, -1.74], "O74": [1.4, 1.71, 5.83], "La19": [2.89, 3.19, 4.78], "La28": [0.77, -5.12, 3.84], "O62": [3.0, -2.03, 6.22], "O167": [0.53, -0.66, 7.24]}}, "higher_forms_without_the_electronic_search": {"r²SCAN": [{"eV_higher": 0.2, "net_spin_moment_mu_B": 0, "new_bonds_angstrom": {"La3–O58": 2.48, "La10–O195": 2.81, "La11–O196": 2.61, "La12–O58": 2.36, "La16–O58": 3.05, "La18–O55": 2.89, "La18–O196": 2.69, "La22–O196": 2.56, "La29–O196": 2.3, "La31–O134": 2.71, "La33–O196": 3.07}, "broken_bonds_angstrom": {"La12–O168": 3.37, "La16–O87": 3.59, "La20–O73": 3.42, "La22–O58": 4.31, "La27–O55": 3.58, "La29–O58": 5.03, "La31–O45": 3.25, "La33–O58": 6.1, "La34–O62": 3.34}}, {"eV_higher": 0.52, "net_spin_moment_mu_B": 0, "new_bonds_angstrom": {"La17–O85": 2.48, "La18–O196": 2.3, "La20–O196": 2.38, "La23–O158": 2.51, "La23–O184": 3.14, "La28–O158": 2.36, "La31–O196": 2.81, "La35–O196": 2.4}, "broken_bonds_angstrom": {"La20–O158": 4.8, "La23–O81": 3.71, "La23–O146": 3.62, "La28–O85": 3.92, "La35–O158": 3.63}}, {"eV_higher": 0.83, "net_spin_moment_mu_B": 0, "new_bonds_angstrom": {"La10–O196": 2.56, "La18–O196": 2.51, "La20–O196": 2.34, "La35–O196": 2.51}, "broken_bonds_angstrom": {"La20–O126": 3.19, "La20–O158": 3.52}}]}}], "to_add_to_HSE06's_formation_energies_eV": {"with O from amorphous La₂O₃ that is in equilibrium with the element La": 5.65}, "agreement_of_the_functionals": {"formation_energies_of_one_sign": "5 of 5"}, "run_times": ["r²SCAN relaxation in our DFT code (195 atoms): 94 s on 16 vCPUs (AMD EPYC).", "search of the defect's forms with the learned potential PET-MAD, 2 runs (196 atoms): 244 to 322 s each on 16 vCPUs (AMD EPYC).", "r²SCAN single point with a search for lower states in our DFT code (195 atoms): 114 s on 16 vCPUs (AMD EPYC).", "r²SCAN rough single points on the proposed forms in our DFT code, 5 runs (196 atoms): 133 to 284 s each on 16 vCPUs (AMD EPYC 9755, Intel Xeon 6975P-C, Intel Xeon Platinum 8259CL).", "r²SCAN relaxation in our DFT code, 40 runs (195 to 196 atoms): 12 to 30 s each on one H100.", "relaxations with a learned potential, and not DFT, 10 runs (196 atoms): 7 to 28 s each on one shared H100.", "r²SCAN single point with a search for lower states in our DFT code, 8 runs (196 atoms): 11 to 13 s each on one H100.", "HSE06 relaxation in our DFT code (195 atoms): 438 s on 16 vCPUs (AMD EPYC).", "HSE06 single point with a search for lower states in our DFT code (195 atoms): 28 s on one H200.", "HSE06 relaxation in our DFT code, 14 runs (196 to 391 atoms): 19 to 167 s each on one H100.", "HSE06 single point with a search for lower states in our DFT code, 6 runs (196 atoms): 30 to 39 s each on one H100.", "HSE06 single point with a search for lower states in our DFT code (196 atoms): 811 s on 32 vCPUs (AMD EPYC 9755).", "HISS single point with a search for lower states in our DFT code, 5 runs (196 atoms): 43 to 56 s each on one H100.", "HISS single point with a search for lower states in our DFT code (195 atoms): 43 s on one H200.", "TASK single point with a search for lower states in our DFT code, 2 runs (195 to 196 atoms): 116 to 252 s each on 16 vCPUs (AMD EPYC, AMD EPYC 9755).", "TASK single point with a search for lower states in our DFT code, 4 runs (196 atoms): 12 to 13 s each on one H100."]}